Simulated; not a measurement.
{"formula": "BaPtBi3", "space_group": "Pmn2_1", "property": "Bader charges", "method": {"name": "r²SCAN+rVV10, with Bader's analysis of the density", "program": "our DFT code", "known_error": "In our tests on over 100 crystals, our DFT code's and VASP's mean charges of an element differed by 0.01 e in the median, and by about 0.3 e at most, in perchlorates, where our DFT code's match a calculation with all the electrons."}, "notes": ["Sites are numbered by element in the order of the structure's list, and are given only where an element's atoms differ by 0.05 e or more.", "A Bader charge is not an oxidation state: in a salt it's usually smaller, and in an alloy it also counts how the atoms share the space.", "Our own script averages the atoms' charges, and gives any maximum of the density on a bond between two like atoms of a non-metal or metalloid to those atoms.", "Electrons between the atoms, as in an electride, count as an atom's unless the density has a maximum there.", "The values leave out spin–orbit coupling."], "values": {"mean_charges_e": {"Ba": 1.27, "Pt": -1.0, "Bi": -0.09}, "charges_of_unlike_sites_e": {"Bi1": -0.29, "Bi2": 0.01}, "mean_basin_volumes_Å3": {"Ba": 27.7, "Pt": 26.9, "Bi": 33.1}}, "structure": {"cell": {"a": 7.081, "b": 6.582, "c": 6.608}, "sites": [["Ba", "2a", 0, 0.1622, 0], ["Pt", "2a", 0, 0.6048, 0.2641], ["Bi", "2a", 0, 0.8867, 0.5615], ["Bi", "4b", 0.2403, 0.3236, 0.4625]], "relaxed_in": "r²SCAN+rVV10", "starting_structure": "a calculated one from the Alexandria database"}, "ground_state": {"method": "r²SCAN+rVV10", "program": "our DFT code", "energy_above_hull_meV_per_atom": 76, "magnetic_order": "none"}, "run_times": {"this_property": ["Our DFT code, r²SCAN+rVV10 single point with Bader charges (10 atoms, 300 k-points): 22 s on 16 vCPUs (AMD EPYC)."]}}